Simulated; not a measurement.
{"formula": "C20H8F12N2O8Ru2", "space_group": "P-1", "property": "Mössbauer parameters", "of": {"nucleus": "99Ru"}, "method": {"name": "r²SCAN+rVV10", "program": "dft", "known_error": "In our tests its isomer shifts missed 11 measured ones by 0.06 mm/s on average, of a range of 1.9."}, "notes": ["The parameters are for atoms at rest. Velocities are for the γ ray of 89.4 keV. The coupling is eQVzz, for the excited level's tabulated quadrupole moment Q of +231 mb (Stone, IAEA, INDC(NDS)-0833, 2021).", "The hyperfine field rests on the calculated magnetic order, leaves out its orbital and dipolar parts, which can be as large, and isn't given as a value. In our tests on two oxides, with parallel spins, it was 0.9 and 2.9 times the measured one.", "The isomer shift is against Ru metal, from the density at the nucleus by a straight line that is fitted to the measured shifts of 11 sites. Four of those are complex ions, which we calculated in salts of our own choice. We haven't compared this nucleus's calculated couplings with measured ones.", "The gradients are those of the magnetic state, whose order, uneven filling of the orbitals or slight distortion can give a site a gradient or an asymmetry that the structure's symmetry forbids.", "The gradient at Ru depends on how its open d shell is filled, which spin–orbit coupling, left out here, can change. In our tests on four salts of Fe with nearly degenerate d orbitals, the splittings were mostly 1.6 to 3 times too large.", "The remaining notes are on the crystal's structure and ground state.", "Without a U, the gap in r²SCAN+rVV10 of a compound with moments on an open d shell can be several times too narrow.", "r²SCAN+rVV10 can choose the wrong magnetic order, or give one to a crystal that really has none."], "caution": "The crystal's structure or ground state is in some doubt; see the notes after the results.", "structure": {"cell": {"a": 8.387, "b": 8.638, "c": 8.975, "alpha": 112.41, "beta": 92.35, "gamma": 91.3}, "sites": [["N", "2i", 0.0143, 0.3852, 0.3388], ["H", "2i", 0.2324, 0.629, 0.8551], ["H", "2i", 0.2958, 0.2559, 0.2846], ["H", "2i", 0.4789, 0.477, 0.7758], ["H", "2i", 0.5118, 0.2929, 0.4893], ["Ru", "2i", 0.0017, 0.1317, 0.1013], ["C", "2i", 0.1167, 0.8746, 0.2032], ["C", "2i", 0.1197, 0.5298, 0.6155], ["C", "2i", 0.1354, 0.4157, 0.451], ["C", "2i", 0.1739, 0.8044, 0.3291], ["C", "2i", 0.2468, 0.5483, 0.731], ["C", "2i", 0.2789, 0.0696, 0.9143], ["C", "2i", 0.2813, 0.3346, 0.4091], ["C", "2i", 0.3831, 0.4628, 0.6864], ["C", "2i", 0.4013, 0.3567, 0.5235], ["C", "2i", 0.4389, 0.1119, 0.8577], ["O", "2i", 0.0937, 0.7724, 0.06], ["O", "2i", 0.094, 0.0286, 0.2578], ["O", "2i", 0.2206, 0.9248, 0.836], ["O", "2i", 0.2211, 0.1836, 0.0304], ["F", "2i", 0.0489, 0.7867, 0.4111], ["F", "2i", 0.2375, 0.6549, 0.2604], ["F", "2i", 0.2823, 0.9083, 0.435], ["F", "2i", 0.4159, 0.1279, 0.7163], ["F", "2i", 0.4585, 0.0117, 0.1634], ["F", "2i", 0.5088, 0.2536, 0.9632]], "relaxed_in": "r²SCAN+rVV10", "starting_structure": "a measured one from the Crystallography Open Database"}, "values": {"sites": {"Ru": {"isomer_shift_mm_per_s": -0.56, "quadrupole_coupling_mm_per_s": 0.55, "Vzz_1e21_V_per_m2": 7.04, "asymmetry": 0.2, "Vzz_axis": "towards a neighbouring Ru", "contact_hyperfine_field_T": null}}}, "ground_state": {"method": "r²SCAN+rVV10", "program": "dft", "energy_above_hull_meV_per_atom": 226, "magnetic_order": "antiferromagnetic"}, "notes_on_the_results": {"notes": ["At Ru the calculation gives a contact hyperfine field of size 19.7 T.", "By Löwdin's projections, Ru's d orbitals hold 6.67 electrons, and dxy + dx²−y² − (dxz + dyz)/2 − dz² is −0.11, with z along the axis of Vzz. These counts move charge from anions to cations, so they compare only between sites with like neighbours, and to about 0.03 electron. A positive imbalance makes Vzz more positive, but uneven p orbitals, which aren't counted, often outweigh it.", "The remaining notes are on the crystal's structure and ground state.", "The ground state leaves out spin–orbit coupling, which is strong on Ru, and can change or remove the moments, and with them the order and any gap."]}, "run_times": {"this_property": ["r²SCAN+rVV10 single point with electric field gradients (104 atoms, 36 k-points, spin-polarised): 6.2 min on 16 vCPUs (AMD EPYC).", "r²SCAN+rVV10 single point (104 atoms, 36 k-points, spin-polarised): 9.7 min on 16 vCPUs (AMD EPYC).", "Together these used 4.2 vCPU-hours."]}}